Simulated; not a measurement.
{"formula": "LiAc3Ti2O9", "space_group": "P-3m1", "property": "band gap", "method": {"name": "HSE06, without phonons or spin–orbit coupling, but for the values that name the coupling", "program": "dft"}, "notes": ["The change that spin–orbit coupling makes to the gap is from HSE06 made self-consistent with it."], "structure": {"cell": {"a": 5.599, "c": 6.893}, "sites": [["Li", "1a", 0, 0, 0], ["Ac", "1b", 0, 0, 0.5], ["Ac", "2d", "1/3", "2/3", 0.159], ["Ti", "2d", "1/3", "2/3", 0.6773], ["O", "3f", 0.5, 0, 0.5], ["O", "6i", 0.1714, 0.8286, 0.8258]], "relaxed_in": "r²SCAN", "starting_structure": "a calculated one from the Alexandria database"}, "values": {"band_gap_eV": 4.54, "gap_type": "direct", "valence_top_at": "Γ", "conduction_bottom_at": "Γ", "least_direct_gap_eV": 4.54, "band_gap_with_spin_orbit_eV": 4.44, "least_direct_gap_with_spin_orbit_eV": 4.44}, "ground_state": {"method": "r²SCAN", "program": "dft", "energy_above_hull_meV_per_atom": 0, "band_gap_eV": 3.39, "band_gap_with_spin_orbit_eV": 3.31, "magnetic_order": "none"}, "notes_on_the_results": {"on_the_method": {"known_error": "In our tests on 35 oxides of early transition metals to which it gave over 4 eV, HSE06's gap was always wider than the measured one, mostly an edge of absorption, by 1.0 eV on average."}}, "run_times": {"this_property": ["HSE06 single point with band energies (15 atoms, 36 k-points, bands at 3 k-points): 15 s on 16 vCPUs (AMD EPYC).", "HSE06 single point (15 atoms, 18 k-points): 15 s on 16 vCPUs (Intel Xeon).", "HSE06+SOC single point (15 atoms, 18 k-points): 2.4 min on 32 vCPUs (AMD EPYC).", "Together these used 83 vCPU-minutes."]}}